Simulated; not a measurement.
{"material": "amorphous SiO₂/largely crystalline HfO₂ with an oxide layer of Eu, at 3.6×10¹⁴ cations/cm²", "family": "thinner and thicker dipole layers between amorphous silica and largely crystalline hafnia", "design": {"dopant": "Eu", "codopant": null, "share": 50, "cations": 4}, "added_cations_1e14_per_cm2": {"Eu": 3.63}, "method": "Learned potentials made this structure. NEP89 quenched the two films, and PET-MAD relaxed them, and then, with every mass set to 25 u, melted the middle of the stack at 5000 K, held it at 3200 K for 4.5 ps, cooled it to 1400 K in 9 ps and then to 100 K, and relaxed it. r²SCAN in VASP at 420 eV (PAW, Γ point, dipole correction) then relaxed it for up to 12 steps, towards 0.12 eV/Å. Atoms tagged 0 stayed where the potentials put them, and those tagged 2 moved as one body. A threshold shift is the vacuum step of a blank, which is the same stack with a layer of HfO₂, less this stack's. The learned potential is poor for open 4f shells, so it melted Y in place of Eu, and only the DFT relaxation tells the two apart. There Eu is trivalent, with its 4f electrons held in the core, so their levels are left out of the gap. Our DFT code has no PAW file of Eu, Gd or Yb with 4f in the core, so VASP calculated these cells. The undoped ones are our DFT code's. The blank's layer has as many cations as this one. What HSE06 adds to the blank is taken from a blank with eight. No cell was tested for whether bonds still join the silica to the hafnia.", "check_against_measurements": "At this dose the method failed its check. With La, Al and Y, mean shifts from the blank were 0.165 V off, where predicting no shift gives 0.166, though the three came out in the measured order. From the stack with no layer, which wasn't the check's zero, they were 0.05 V off. The measured values were interpolated or scaled from other doses, and the other elements and quantities are unchecked at this one. No measured shift was compared for Eu.", "limits": "There is no silicon channel, gate metal or fixed charge, and the layer was put at the interface by hand. The potentials have no explicit long-range electrostatics. PET-MAD's energies favour large dipoles more than r²SCAN's do, so it probably exaggerates differences between layers. The slab's free faces can set its gap. The melt's height is fixed by an assumed volume for each oxide, which the added thickness mostly repeats.", "note": "This is one small glass. Its step scatters from glass to glass by 0.6 to 1.2 V, depending on the layer, so only the mean of many is a prediction. A state's shares are of its weight inside VASP's PAW spheres, and another division would give other shares.", "zero_of_the_shifts": "The blank only adds HfO₂ to HfO₂, which should shift nothing, yet its vacuum step lies 0.21 ± 0.05 V from that of the stack with no layer, for an unknown cause. So the zero of these shifts is unsure by about that much, and those from the blank were mostly more negative than the measured ones.", "threshold_shift_of_all_cells_V": {"mean": -0.26, "standard_error": 0.078, "cells": 127, "mean_from_the_stack_with_no_layer": -0.049}, "r2SCAN": {"vacuum_step_hafnia_less_silica_eV": -2.094, "slab_gap_eV": 2.477, "highest_filled_state_shares": {"Si": 0.03, "O": 0.97, "Hf": 0.0, "Eu": 0.0}, "lowest_empty_state_shares": {"Si": 0.0, "O": 0.14, "Hf": 0.85, "Eu": 0.01}, "threshold_shift_V": 0.737, "largest_force_left_eV_per_angstrom": 0.097, "dopants": {"Eu": {"effective_coordination_number": 5.03, "oxygen_bond_angstrom": 2.309, "share_of_its_oxygens_on_Si": 0.63, "share_of_its_oxygens_on_Hf": 0.53}}, "Si_O_Si_bridges": 41, "oxygens_on_one_Si": 13, "O_O_bonds": 0}, "structure_from_the_learned_potentials": {"cell_angstrom": [10.5, 10.5, 28.0], "elements": "Si Si O O O O Si Si O Si Si Si O O Si O O O O O Si Si Si O Si Si O O Si Si O Si O O O O O Si Si O O O O O O O O O O O Si O Si O O O Si O O O Si O O O O O O O O Si Si O O O O O O O O Hf Hf O Hf Hf O O Hf O O Hf Hf O O O Hf O O O O O O O Hf O O Hf Hf Hf Hf O O Hf Hf O O O Hf Hf O O O O O O Hf O O Hf Hf O O O O Hf O O Hf O O O Hf O Hf O Eu O O Eu O O Eu O Eu O", "tags": "0101000101110111110101010110000011101111000110111011010110100001100110101222221122222221122112121212111111122221122122211121221212122111112211111111111111", "positions_angstrom": [[0.085, 1.847, 6.444], [1.131, 8.242, 9.489], [5.733, 1.923, 9.106], [10.118, 4.662, 12.805], [9.48, 2.924, 5.813], [9.494, 8.159, 6.384], [8.336, 3.964, 6.439], [5.54, 10.462, 12.228], [6.788, 7.422, 6.154], [3.229, 3.767, 11.426], [6.897, 0.797, 9.267], [1.034, 4.266, 13.544], [6.843, 3.628, 5.865], [6.505, 9.146, 12.643], [4.382, 6.696, 11.278], [3.475, 5.371, 11.262], [4.549, 9.152, 15.097], [9.042, 9.987, 12.811], [8.656, 5.58, 6.335], [7.546, 6.299, 13.707], [0.212, 9.227, 6.735], [9.327, 3.591, 11.815], [4.4, 2.756, 8.711], [9.604, 2.122, 12.337], [8.275, 7.118, 6.816], [8.763, 7.486, 9.895], [3.885, 2.364, 15.009], [4.267, 8.167, 5.372], [3.259, 9.254, 6.123], [3.869, 7.798, 8.491], [1.657, 8.867, 6.011], [5.261, 3.991, 6.126], [4.215, 2.808, 12.253], [8.204, 6.444, 10.978], [1.934, 9.608, 13.274], [4.216, 2.88, 5.501], [6.71, 10.01, 8.455], [7.615, 0.911, 15.776], [7.34, 5.795, 12.158], [3.421, 3.23, 9.91], [1.594, 2.156, 5.895], [10.28, 0.24, 6.248], [2.362, 7.375, 8.919], [4.624, 7.6, 9.947], [0.676, 9.727, 18.326], [8.092, 7.309, 8.436], [8.354, 1.515, 9.421], [1.737, 5.56, 14.174], [5.535, 0.981, 13.445], [3.715, 9.208, 7.693], [4.814, 2.449, 13.713], [8.356, 8.932, 10.498], [5.203, 6.975, 6.052], [5.791, 6.199, 11.858], [8.313, 3.641, 8.02], [0.619, 3.006, 14.603], [7.891, 9.715, 11.794], [0.012, 2.103, 8.045], [10.386, 7.32, 9.951], [4.516, 6.73, 7.491], [3.172, 1.799, 6.172], [5.078, 5.465, 5.426], [3.427, 1.845, 7.783], [1.786, 9.121, 10.701], [9.723, 3.64, 10.217], [3.462, 0.288, 5.615], [4.916, 3.97, 7.738], [8.338, 2.166, 15.026], [6.767, 0.396, 11.12], [9.313, 2.744, 8.914], [2.777, 9.211, 11.978], [0.502, 9.185, 8.353], [3.531, 7.724, 12.313], [4.517, 4.301, 20.815], [2.04, 2.545, 22.572], [4.849, 6.05, 22.626], [10.099, 2.543, 22.627], [2.04, 6.048, 22.573], [7.817, 9.847, 15.423], [9.783, 6.046, 17.389], [3.406, 9.547, 21.1], [7.289, 9.549, 22.571], [5.994, 7.796, 22.201], [0.743, 4.293, 22.202], [4.517, 0.798, 20.816], [1.989, 7.798, 20.614], [0.742, 7.794, 22.201], [3.097, 7.749, 16.893], [0.364, 7.741, 16.832], [0.745, 0.794, 22.202], [8.657, 9.546, 21.099], [0.74, 2.255, 17.991], [8.57, 4.309, 16.839], [9.769, 0.795, 20.814], [4.45, 2.601, 16.932], [7.239, 7.794, 20.614], [3.445, 0.759, 17.118], [2.04, 9.546, 22.572], [0.66, 6.094, 18.835], [7.291, 6.049, 22.574], [3.311, 4.304, 17.006], [3.155, 9.429, 18.934], [7.127, 4.231, 18.461], [0.535, 4.494, 16.884], [1.848, 3.589, 12.262], [1.768, 7.824, 18.457], [1.885, 4.326, 18.442], [3.406, 6.05, 21.1], [5.992, 0.796, 22.202], [4.848, 9.547, 22.626], [7.287, 2.546, 22.571], [4.402, 9.422, 17.068], [9.607, 9.48, 17.01], [10.1, 6.044, 22.624], [1.989, 4.297, 20.616], [5.934, 9.73, 18.447], [8.656, 2.544, 21.1], [8.656, 6.045, 21.099], [4.846, 2.55, 22.628], [8.48, 9.436, 18.841], [3.104, 2.598, 18.949], [3.167, 6.058, 18.871], [9.767, 4.292, 20.816], [8.326, 2.623, 19.059], [3.406, 2.549, 21.099], [7.239, 0.796, 20.615], [8.56, 0.97, 17.187], [5.991, 4.298, 22.203], [10.123, 2.626, 16.365], [7.236, 4.298, 20.616], [8.455, 6.024, 18.945], [1.989, 0.799, 20.615], [9.767, 7.796, 20.812], [7.085, 7.813, 18.484], [5.742, 7.779, 16.974], [5.9, 4.292, 16.699], [7.042, 0.967, 18.584], [5.807, 2.562, 18.594], [4.518, 7.799, 20.813], [10.099, 9.544, 22.626], [2.001, 0.789, 18.536], [5.97, 5.975, 18.66], [4.592, 5.957, 17.133], [6.152, 1.199, 16.437], [6.429, 8.04, 14.824], [7.781, 4.206, 12.098], [5.898, 3.557, 13.951], [7.462, 4.319, 14.852], [4.089, 10.151, 11.626], [8.364, 7.619, 16.854], [2.9, 7.379, 14.603], [0.012, 0.468, 15.779], [0.145, 0.718, 13.568], [4.711, 6.38, 15.118]]}, "structure_after_r2SCAN": {"cell_angstrom": [10.5, 10.5, 28.0], "elements": "Si Si O O O O Si Si O Si Si Si O O Si O O O O O Si Si Si O Si Si O O Si Si O Si O O O O O Si Si O O O O O O O O O O O Si O Si O O O Si O O O Si O O O O O O O O Si Si O O O O O O O O Hf Hf O Hf Hf O O Hf O O Hf Hf O O O Hf O O O O O O O Hf O O Hf Hf Hf Hf O O Hf Hf O O O Hf Hf O O O O O O Hf O O Hf Hf O O O O Hf O O Hf O O O Hf O Hf O Eu O O Eu O O Eu O Eu O", "tags": "0101000101110111110101010110000011101111000110111011010110100001100110101222221122222221122112121212111111122221122122211121221212122111112211111111111111", "positions_angstrom": [[0.085, 1.847, 6.444], [1.147, 8.255, 9.489], [5.733, 1.923, 9.106], [10.11, 4.62, 12.847], [9.48, 2.924, 5.813], [9.494, 8.159, 6.384], [8.336, 3.964, 6.439], [5.567, 10.503, 12.153], [6.788, 7.422, 6.154], [3.283, 3.861, 11.409], [6.919, 0.82, 9.212], [1.106, 4.306, 13.514], [6.843, 3.628, 5.865], [6.529, 9.187, 12.564], [4.435, 6.729, 11.239], [3.471, 5.453, 11.155], [4.839, 9.246, 15.061], [9.051, 10.016, 12.744], [8.656, 5.58, 6.335], [7.709, 6.28, 13.548], [0.212, 9.227, 6.735], [9.4, 3.598, 11.716], [4.4, 2.756, 8.711], [9.698, 2.132, 12.211], [8.275, 7.118, 6.816], [8.803, 7.482, 9.858], [4.138, 2.468, 15.02], [4.267, 8.167, 5.372], [3.259, 9.254, 6.123], [3.869, 7.798, 8.491], [1.657, 8.867, 6.011], [5.261, 3.991, 6.126], [4.353, 3.122, 12.341], [8.239, 6.393, 10.875], [2.033, 9.535, 13.308], [4.216, 2.88, 5.501], [6.803, 10.053, 8.366], [7.994, 0.87, 15.718], [7.377, 5.754, 12.041], [3.468, 3.199, 9.952], [1.594, 2.156, 5.895], [10.28, 0.24, 6.248], [2.362, 7.375, 8.919], [4.66, 7.653, 9.925], [1.147, 9.736, 18.23], [8.092, 7.309, 8.436], [8.364, 1.552, 9.471], [1.761, 5.63, 14.129], [5.603, 1.079, 13.306], [3.715, 9.208, 7.693], [5.03, 2.576, 13.698], [8.394, 8.92, 10.458], [5.203, 6.975, 6.052], [5.827, 6.164, 11.805], [8.313, 3.641, 8.02], [0.768, 3.061, 14.581], [7.914, 9.748, 11.708], [0.012, 2.103, 8.045], [10.419, 7.317, 9.96], [4.516, 6.73, 7.491], [3.172, 1.799, 6.172], [5.078, 5.465, 5.426], [3.427, 1.845, 7.783], [1.815, 9.118, 10.713], [9.815, 3.7, 10.145], [3.462, 0.288, 5.615], [4.916, 3.97, 7.738], [8.772, 2.031, 14.896], [6.781, 0.393, 11.025], [9.313, 2.744, 8.914], [2.835, 9.199, 11.966], [0.502, 9.185, 8.353], [3.639, 7.752, 12.3], [4.988, 4.351, 20.695], [2.512, 2.596, 22.453], [5.321, 6.1, 22.507], [10.57, 2.593, 22.508], [2.512, 6.098, 22.454], [8.18, 9.804, 15.406], [10.234, 6.071, 17.291], [3.878, 9.597, 20.98], [7.76, 9.599, 22.452], [6.466, 7.846, 22.082], [1.214, 4.343, 22.083], [4.988, 0.848, 20.696], [2.46, 7.848, 20.494], [1.213, 7.844, 22.081], [3.528, 7.819, 16.892], [0.841, 7.756, 16.685], [1.216, 0.844, 22.083], [9.129, 9.596, 20.98], [1.174, 2.246, 17.943], [8.98, 4.324, 16.715], [10.24, 0.845, 20.695], [4.855, 2.688, 16.875], [7.711, 7.844, 20.494], [3.912, 0.809, 17.069], [2.512, 9.596, 22.453], [1.116, 6.157, 18.719], [7.762, 6.099, 22.454], [3.707, 4.381, 16.932], [3.612, 9.49, 18.863], [7.552, 4.299, 18.348], [0.925, 4.463, 16.884], [1.884, 3.658, 12.208], [2.2, 7.882, 18.389], [2.324, 4.374, 18.365], [3.877, 6.1, 20.98], [6.463, 0.847, 22.082], [5.32, 9.597, 22.507], [7.758, 2.596, 22.452], [4.833, 9.472, 17.013], [10.05, 9.484, 16.956], [10.571, 6.094, 22.505], [2.46, 4.347, 20.497], [6.417, 9.773, 18.354], [9.127, 2.594, 20.981], [9.128, 6.095, 20.98], [5.318, 2.6, 22.508], [8.965, 9.447, 18.762], [3.556, 2.649, 18.837], [3.622, 6.095, 18.8], [10.238, 4.343, 20.696], [8.784, 2.682, 18.927], [3.878, 2.599, 20.98], [7.71, 0.846, 20.496], [8.946, 0.98, 17.121], [6.463, 4.348, 22.084], [10.466, 2.621, 16.415], [7.708, 4.348, 20.497], [8.928, 6.032, 18.843], [2.461, 0.849, 20.495], [10.239, 7.846, 20.693], [7.534, 7.857, 18.373], [6.156, 7.824, 16.886], [6.284, 4.356, 16.655], [7.441, 1.046, 18.504], [6.246, 2.627, 18.528], [4.989, 7.849, 20.693], [10.57, 9.594, 22.507], [2.456, 0.817, 18.439], [6.439, 6.052, 18.563], [5.003, 6.011, 17.048], [6.549, 1.254, 16.364], [6.679, 8.033, 14.677], [7.84, 4.167, 11.975], [6.246, 3.518, 14.021], [8.037, 4.256, 14.601], [4.096, 10.199, 11.6], [8.834, 7.63, 16.802], [2.978, 7.468, 14.651], [0.406, 0.461, 15.778], [0.202, 0.732, 13.528], [4.907, 6.445, 15.068]]}, "run_times": ["melt and quench of 2 cells with the learned potential PET-MAD, 64 runs (154 atoms): 1,886 to 5,614 s each on 4 vCPUs (AMD EPYC, Intel Xeon).", "r²SCAN relaxation in VASP, 127 runs (154 atoms): 874 to 3,984 s each on 16 vCPUs (AMD EPYC, Intel Xeon).", "HSE06 single point in VASP, 4 runs (154 atoms): 1,485 to 1,872 s each on 16 vCPUs (AMD EPYC, Intel Xeon)."]}